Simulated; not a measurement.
{"defect": "As in place of Ga (an antisite)", "place": "5.2 Å into the GaAs from interface 2, the lower As-terminated (001) face of GaAs under Al₂O₃", "stack": "Al₂O₃ on As-terminated GaAs(001)", "series": ["As on the Ga site of GaAs in a stack of Al₂O₃ on As-terminated GaAs(001), by its depth at interface 2, the lower As-terminated (001) face of GaAs under Al₂O₃"], "model": "The clean cell has 242 atoms and is 11.3 × 11.3 Å in the plane. It repeats 19 Å of GaAs and 12 Å of amorphous Al₂O₃, with no vacuum. The cell is a periodic stack of 19 Å of GaAs(001), at its own r²SCAN lattice in the plane, and 12 Å of amorphous Al₂O₃, of about 3.1 g/cm³. The channel's two faces have 12 As–Al and 4 As–H bonds, and 4 As–As between their own atoms. The film has just enough oxygen to close every shell. The learned potentials NEP89 and PET-MAD melted the film and cooled it over about 110 ps, with restraints that kept the faces' chosen bonds, the layers and a small dipole, and kept it from crystallising. It was chosen from several such quenches for a clean gap and a weak field in the channel, in r²SCAN. r²SCAN made and undid 24 defects in it, to let it settle, and relaxed its atoms and its period. A real interface has many local structures, and this is only one model. Its faces' As was allowed to bond to the film's metal but not to O, which sets a large dipole. Eight As atoms there are threefold. In HSE06 the film's bands, and probably its defects' levels with them, lie 1.0 eV lower against the channel than on a cation-terminated (001) face, and the barrier for electrons is 0.4 eV in place of 1.4. Measured barriers are nearer the latter.", "method": "Plane-wave PAW DFT in our DFT code, with waves that fade out about a cutoff of 510 eV and end at 561, the one k-point (¼, ¼, ¼) and 0.01 eV of Gaussian smearing. The meta-GGA r²SCAN and the screened hybrid HSE06 each relaxed all the atoms, at a fixed lattice. The learned potential PET-MAD, which knows no charge, relaxed 46 starts near this site and proposed 16 forms. Rough neutral single points, and then the relaxed states' orbitals, suggested which charges could be stable with the Fermi level between about -0.2 and 1.5 eV on HSE06's scale below. No charge past ±4 was tried, nor past ±2 in a cell that differs from the clean one only by an O atom or an added H. r²SCAN relaxed the likeliest forms, and some that were built by rule, with the charge +2, +1 or 0. In each charge that it held, it also relaxed any new form among the lowest two that another learned potential found from those forms and 32 or more distortions. That search had two rounds, whose starts and forms are counted together, repeats included. The second had more and other distortions, and handed up to twice as many forms to r²SCAN. HSE06 relaxed the lowest of them and further starts, with the charge +2, +1 or 0. Each charge's lowest state was then solved again, in every functional, with a free spin and a search for lower electronic states. A charge counts only if it stays at the defect. Its periodic images are removed by this study's own solution of Komsa and Pasquarello's model, with a Gaussian charge and a fitted dipole between layers of calculated permittivity, lined up at the far atoms. As a check, HSE06 relaxed each state again in a cell of twice the area, without that search. A layer's band edges are calculated apart, in the same functional on a k-mesh, and lined up by the potential at its inner atoms. They are the bulk material's, and lack a thin layer's confinement, though a monolayer's are those of the lone sheet. A crystal's have r²SCAN's shift from spin–orbit coupling, which nothing else has, and a glass's lie in the tails of its bands. No energy has vibrations or temperature.", "known_errors": "Against 10 measured levels of dangling bonds at Si and SiC under SiO₂, HSE06 was 0.58 eV off on average (28% of the gap). That failed our check, as it did no better between like cases than predicting no change. On Si its +1/0 levels were on average 0.31 eV too low (28%), and its 0/−1 levels 0.13 eV too high (12%). On SiC those of a C adatom over a second-layer C, which may not be the measured centre, were 2.01 eV too high (62%). Against 46 measured levels of main-group defects in bulk crystals, placed in the middle of such stacks' channels, HSE06 gave a value for 43, and was 0.13 eV off on average (7% of the gap). That missed our marks, but beat predicting no change between like cases. Against 24 measured levels of transition metals placed likewise, HSE06 was 0.18 eV off on average (13% of the gap). That passed our check. Against 9 measured levels in insulators, which are less surely assigned, HSE06 gave a value for 7, and was 0.54 eV off on average (8% of the insulator's calculated gap), mostly too low. That missed our marks, but beat predicting no change between like cases. Against 36 measured valence offsets at insulators, HSE06 was 0.73 eV off on average (36% of their size), mostly too low. That missed our marks, but beat predicting no change between like cases. HSE06's isotropic hyperfine couplings were a median of 22% from 9 measured ones. That missed our marks, but beat predicting no change between like cases. This stack's HSE06 barrier for holes from GaAs into amorphous Al₂O₃, as a mean over its interfaces, is 1.01 eV (36%) over the median of 3 laboratories' measurements, which span 0.7 eV. This stack's HSE06 barrier for electrons from the valence edge of GaAs into amorphous Al₂O₃, as a mean over its interfaces, is 1.87 eV (54%) under the median of 2 laboratories' measurements. A 4×4 k-mesh moved r²SCAN's formation energies of seven defects by up to 0.03 eV (about 1%) in a stack on Si that is 12 Å wide, and a Si vacancy's by 0.18 eV (about 5%) in one of 11 Å. The search for forms had one round unless the method says two, and it can miss a lower one, above all in a glass. After one round, a harder search put some charge over 0.1 eV lower in r²SCAN in 18 of 70 random defects, by 0.55 eV on average (19% of those formation energies) and up to 1.3. After two, a third round did so in 8 of 50 others, by 0.47 eV on average (23% of those formation energies) and up to 1.0. A state with fewer than two unpaired electrons had our DFT code's light search for lower electronic states, and its standard one lowered none of 180 such states. In 139 defects, VASP's r²SCAN levels on the same structures differed by 0.02 eV on average (0.8% of the first layer's HSE06 gap).", "conventions": "Edges, levels and orbitals count from each functional's own valence edge of GaAs, where that layer comes nearest to the defect. A formation energy has the Fermi level there, and exchanges atoms with grey As and α-Ga. A solid element has its r²SCAN structure, with rVV10 for As, a dense k-mesh, and no spin unless it's Cr, Mn, Fe, Co or Ni. A hybrid's energy for a metal is a doubtful zero, as the program often warned there of an unstable state, and its search lowered Co and Ni by 0.1 to 0.3 eV an atom. Atoms keep their numbers in the clean stack. The near atoms' places count from the defect's centre, with z across the layers. Each is at its periodic image nearest that, so a bond may cross the cell's edge. An IAO charge is an atom's charge in our DFT code's intrinsic atomic orbitals. A distortion includes any shift of whole layers against each other, which so small a cell can exaggerate.", "the_site_in_the_clean_stack_in_HSE06": {"atoms": [{"atom": "Ga31", "bonds_angstrom": ["As 2.470", "As 2.472", "As 2.477", "As 2.486"], "bond_angles_degrees": [104.0, 106.6, 110.1, 111.0, 111.9, 113.3], "iao_charge": 0.09}]}, "band_edges_eV": {"HSE06": {"GaAs": {"valence": 0.0, "conduction": 1.25}, "amorphous Al₂O₃": {"valence": -3.68, "conduction": 1.76}}, "HISS": {"GaAs": {"valence": 0.0, "conduction": 1.62}, "amorphous Al₂O₃": {"valence": -4.26, "conduction": 2.25}}, "TASK": {"GaAs": {"valence": 0.0, "conduction": 1.56}, "amorphous Al₂O₃": {"valence": -3.4, "conduction": 2.72}}, "r²SCAN": {"GaAs": {"valence": 0.0, "conduction": 0.85}, "amorphous Al₂O₃": {"valence": -3.08, "conduction": 1.29}}, "G₀W₀ from HSE06, in the bulk crystal, on HSE06's scale, with no like correction to the defect's levels": {"known_error": "G₀W₀'s edges aren't shown to be better than the hybrids'. It has no vertex terms or vibrations, its gap of Si is 1.41 eV, or 26% over the 1.12 measured at room temperature, and a start from r²SCAN made seven crystals' gaps 6 to 15% narrower.", "GaAs": {"valence": -0.58, "conduction": 0.91}}}, "lowest held charges as the Fermi level rises through the gap of GaAs": {"HSE06": ["+2", "+1", "0"], "HISS": ["+2", "+1", "0"], "TASK": ["+2", "+1", "0"], "r²SCAN": ["+2", "+1", "0"]}, "charge_transition_levels": [{"charges": "+2/+1", "eV": {"HSE06": 0.32, "HISS": 0.51, "TASK": 0.3, "r²SCAN": 0.06}, "against GaAs": {"in the gap": ["HSE06", "HISS", "TASK", "r²SCAN"]}, "in_HSE06": {"both_charges_can_be_the_lowest": true, "mass_weighted_distortion_angstrom_root_u": 2.3, "from the edges of GaAs, eV": {"over_valence": 0.32, "under_conduction": 0.93}, "from the edges of amorphous Al₂O₃, eV": {"over_valence": 3.99, "under_conduction": 1.44}, "at the fixed atoms of charge +2": {"vertical_level_eV": 0.51, "relaxation_energy_eV": 0.19}, "at the fixed atoms of charge +1": {"vertical_level_eV": 0.13, "relaxation_energy_eV": 0.19}, "eV in a cell of twice the area": 0.3}}, {"charges": "+1/0", "eV": {"HSE06": 0.63, "HISS": 0.86, "TASK": 0.65, "r²SCAN": 0.39}, "against GaAs": {"in the gap": ["HSE06", "HISS", "TASK", "r²SCAN"]}, "in_HSE06": {"both_charges_can_be_the_lowest": true, "mass_weighted_distortion_angstrom_root_u": 2.5, "from the edges of GaAs, eV": {"over_valence": 0.63, "under_conduction": 0.62}, "from the edges of amorphous Al₂O₃, eV": {"over_valence": 4.31, "under_conduction": 1.13}, "at the fixed atoms of charge +1": {"vertical_level_eV": 0.78, "relaxation_energy_eV": 0.15}, "at the fixed atoms of charge 0": {"vertical_level_eV": 0.48, "relaxation_energy_eV": 0.15}, "eV in a cell of twice the area": 0.65}}], "U = E(q+1) + E(q−1) − 2E(q), in eV, by q": {"+1": {"HSE06": 0.31, "HISS": 0.35, "TASK": 0.35, "r²SCAN": 0.34}}, "charge_states": [{"charge": "+2", "formation_energy_eV": {"HSE06": 1.47, "HISS": 1.31, "r²SCAN": 1.86}, "in_HSE06": {"net_spin_moment_mu_B": 0, "atoms": [{"atom": "As243", "bonds_angstrom": {"As20": 2.475, "As39": 2.486, "As34": 2.495, "As21": 2.501}, "bond_angles_degrees": [105.3, 105.5, 109.9, 110.7, 111.3, 114.1], "iao_charge": 0.3}], "new_bonds_angstrom": {"As20–As243": 2.48, "As21–As243": 2.5, "As34–As243": 2.5, "As39–As243": 2.49}, "largest_move_of_a_host_atom_angstrom": {"within 5 Å": 0.14, "beyond": 0.11}, "localised_orbitals": [{"eV": 0.45, "spin": "both", "filling": 0.0, "share_on_the_near_atoms": 0.7, "largest_shares": {"As21": 0.13, "As20": 0.12, "As34": 0.12, "As243": 0.11}}], "included_correction_for_periodic_images_eV": 0.15, "near_atoms_angstrom": {"As243": [0.05, -0.02, 0.06], "As20": [-1.36, 1.41, -1.4], "As21": [1.48, -1.36, -1.5], "As34": [-1.41, -1.4, 1.55], "As39": [1.43, 1.37, 1.59], "Ga13": [-0.28, -2.68, -2.75], "Ga15": [0.35, 2.88, -2.62], "Ga28": [-2.76, 2.76, 0.2], "Ga30": [2.82, -2.78, 0.14], "Ga12": [-2.91, -0.11, -2.79], "Ga32": [2.96, 2.73, 0.2], "Ga26": [-2.93, -2.82, 0.16], "Ga45": [0.07, -2.83, 3.0], "Ga44": [-2.83, 0.04, 3.02], "Ga47": [-0.03, 2.85, 3.01], "Ga48": [2.86, -0.08, 3.04], "Ga16": [3.04, 0.06, -3.14]}}, "change of HSE06's formation energy in a cell of twice the area, eV": 0.02, "higher_forms_without_the_electronic_search": {"r²SCAN": [{"eV_higher": 1.06, "net_spin_moment_mu_B": 0, "new_bonds_angstrom": {"As20–As21": 2.51, "As21–As243": 2.41, "As34–As243": 2.49, "As39–As243": 2.48}, "broken_bonds_angstrom": {"Ga16–As21": 2.9, "As21–Ga30": 4.26}}]}}, {"charge": "+1", "formation_energy_eV": {"HSE06": 1.79, "HISS": 1.82, "r²SCAN": 1.92}, "in_HSE06": {"net_spin_moment_mu_B": 1, "atoms": [{"atom": "As243", "bonds_angstrom": {"As39": 2.536, "As20": 2.559, "As34": 2.563, "As21": 2.575}, "bond_angles_degrees": [103.8, 106.3, 110.7, 110.7, 111.3, 114.2], "iao_charge": 0.22}], "new_bonds_angstrom": {"As20–As243": 2.56, "As21–As243": 2.57, "As34–As243": 2.56, "As39–As243": 2.54}, "largest_move_of_a_host_atom_angstrom": {"within 5 Å": 0.11, "beyond": 0.04}, "hirshfeld_spins": {"As21": 0.17, "As20": 0.16, "As34": 0.14, "As39": 0.11}, "hyperfine_couplings_MHz": [{"atom": "As243", "isotope": "As-75", "isotropic": 2710.4, "principal_values": [2703.5, 2707.0, 2720.7]}, {"atom": "As20", "isotope": "As-75", "isotropic": 182.6, "principal_values": [125.4, 126.3, 296.2]}, {"atom": "As34", "isotope": "As-75", "isotropic": 165.4, "principal_values": [110.2, 112.2, 273.8]}, {"atom": "As21", "isotope": "As-75", "isotropic": 137.1, "principal_values": [74.6, 76.0, 260.6]}], "localised_orbitals": [{"eV": 0.17, "spin": "up", "filling": 1.0, "share_on_the_near_atoms": 0.72, "largest_shares": {"As21": 0.14, "As20": 0.14, "As34": 0.12, "As243": 0.11}}, {"eV": 0.74, "spin": "down", "filling": 0.0, "share_on_the_near_atoms": 0.7, "largest_shares": {"As21": 0.13, "As20": 0.12, "As34": 0.11, "As243": 0.1}}], "included_correction_for_periodic_images_eV": 0.04, "near_atoms_angstrom": {"As243": [0.03, -0.02, 0.03], "As20": [-1.42, 1.46, -1.48], "As39": [1.44, 1.37, 1.61], "As34": [-1.44, -1.42, 1.59], "As21": [1.52, -1.4, -1.55], "Ga13": [-0.25, -2.67, -2.76], "Ga15": [0.31, 2.87, -2.63], "Ga28": [-2.76, 2.76, 0.17], "Ga30": [2.82, -2.78, 0.11], "Ga32": [2.95, 2.72, 0.2], "Ga26": [-2.92, -2.81, 0.18], "Ga12": [-2.93, -0.08, -2.82], "Ga45": [0.04, -2.84, 2.99], "Ga47": [-0.01, 2.84, 3.0], "Ga44": [-2.84, 0.01, 3.03], "Ga48": [2.86, -0.07, 3.03], "Ga16": [3.02, 0.0, -3.14]}}, "change of HSE06's formation energy in a cell of twice the area, eV": 0.0, "higher_forms_without_the_electronic_search": {"r²SCAN": [{"eV_higher": 1.12, "net_spin_moment_mu_B": 1, "new_bonds_angstrom": {"As21–As243": 2.52, "As34–As243": 2.47, "As39–As243": 2.46}}]}}, {"charge": "0", "formation_energy_eV": {"HSE06": 2.42, "HISS": 2.68, "r²SCAN": 2.32}, "in_HSE06": {"net_spin_moment_mu_B": 0, "atoms": [{"atom": "As243", "bonds_angstrom": {"As39": 2.573, "As21": 2.6, "As34": 2.604, "As20": 2.666}, "bond_angles_degrees": [102.0, 106.6, 109.0, 112.7, 113.1, 113.6], "iao_charge": 0.18}], "new_bonds_angstrom": {"As20–As243": 2.67, "As21–As243": 2.6, "As34–As243": 2.6, "As39–As243": 2.57}, "largest_move_of_a_host_atom_angstrom": {"within 5 Å": 0.23, "beyond": 0.12}, "localised_orbitals": [{"eV": 0.52, "spin": "both", "filling": 1.0, "share_on_the_near_atoms": 0.72, "largest_shares": {"As20": 0.17, "As21": 0.12, "As34": 0.11, "As243": 0.1}}], "included_correction_for_periodic_images_eV": 0.0, "near_atoms_angstrom": {"As243": [0.0, 0.0, 0.0], "As39": [1.46, 1.35, 1.63], "As21": [1.54, -1.41, -1.54], "As34": [-1.43, -1.45, 1.62], "As20": [-1.49, 1.52, -1.6], "Ga13": [-0.23, -2.64, -2.75], "Ga28": [-2.76, 2.74, 0.11], "Ga15": [0.27, 2.86, -2.66], "Ga30": [2.81, -2.78, 0.11], "Ga32": [2.93, 2.7, 0.22], "Ga26": [-2.9, -2.8, 0.2], "Ga47": [0.01, 2.82, 2.99], "Ga12": [-2.97, -0.06, -2.86], "Ga44": [-2.83, -0.02, 3.02], "Ga45": [0.02, -2.86, 3.0], "Ga48": [2.87, -0.06, 3.04], "Ga16": [3.0, -0.04, -3.14]}}, "change of HSE06's formation energy in a cell of twice the area, eV": 0.02, "higher_forms_without_the_electronic_search": {"r²SCAN": [{"eV_higher": 0.31, "net_spin_moment_mu_B": 0, "new_bonds_angstrom": {"As20–As243": 2.48, "As21–As243": 2.45, "As39–As243": 2.5}}, {"eV_higher": 0.46, "net_spin_moment_mu_B": 0, "new_bonds_angstrom": {"As21–As243": 2.49, "As34–As243": 2.47, "As39–As243": 2.46}}, {"eV_higher": 0.54, "net_spin_moment_mu_B": 0, "new_bonds_angstrom": {"As20–As243": 2.49, "As34–As243": 2.46, "As39–As243": 2.46}}]}}], "to_add_to_HSE06's_formation_energies_eV": {"with Ga from GaAs that is in equilibrium with the element As": -0.93, "with As from GaAs that is in equilibrium with the element Ga": 0.93}, "agreement_of_the_functionals": {"formation_energies_of_one_sign": "3 of 3"}, "run_times": ["r²SCAN relaxation in our DFT code (242 atoms): 146 s on 16 vCPUs (AMD EPYC).", "search of the defect's forms with the learned potential PET-MAD, 2 runs (242 atoms): 146 to 206 s each on 16 vCPUs (AMD EPYC).", "r²SCAN single point with a search for lower states in our DFT code (242 atoms): 100 s on 32 vCPUs (AMD EPYC).", "r²SCAN rough single points on the proposed forms in our DFT code, 3 runs (242 atoms): 127 to 244 s each on 16 vCPUs (AMD EPYC, AMD EPYC 9755, Intel Xeon).", "r²SCAN relaxation in our DFT code, 19 runs (242 atoms): 13 to 31 s each on one H100.", "relaxations with a learned potential, and not DFT, 6 runs (242 atoms): 3 to 14 s each on one shared H100.", "r²SCAN single point with a search for lower states in our DFT code, 3 runs (242 atoms): 14 to 18 s each on one H100.", "HSE06 relaxation in our DFT code, 2 runs (242 to 484 atoms): 32 to 51 s each on one H200.", "HSE06 single point with a search for lower states in our DFT code (242 atoms): 48 s on one H200.", "HSE06 relaxation in our DFT code, 6 runs (242 to 484 atoms): 18 to 101 s each on one H100.", "HSE06 single point with a search for lower states in our DFT code, 7 runs (242 atoms): 47 to 53 s each on one H100.", "HISS single point with a search for lower states in our DFT code, 3 runs (242 atoms): 63 to 64 s each on one H100.", "HISS single point with a search for lower states in our DFT code (242 atoms): 74 s on one H200.", "TASK single point with a search for lower states in our DFT code, 3 runs (242 atoms): 15 to 19 s each on one H100.", "TASK single point with a search for lower states in our DFT code (242 atoms): 99 s on 32 vCPUs (AMD EPYC)."]}